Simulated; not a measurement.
{"formula": "YPt4Ga2Al", "space_group": "R-3m", "property": "plasma frequency and Fermi velocity", "method": {"name": "r²SCAN", "program": "The DFT code and BoltzTraP2 26.3.1", "known_error": "In our tests on 28 metals, its plasma frequencies missed the measured ones by 13% in the median and were mostly too high, most of all in the magnets Fe and FeSn, at 1.7 and 2.6 times the measured."}, "notes": ["BoltzTraP2 interpolated the bands from 169 irreducible k-points. The sums over the Fermi surface are at 300 K, without spin–orbit coupling. The plasma frequency is Drude's, unscreened. All electrons are taken to have one mean free path λ, which isn't calculated. Correlations that make electrons heavier are left out."], "values": {"plasma_frequency_eV": 5.11, "rms_fermi_velocity_1e5_m_per_s": 8.84, "resistivity_times_mean_free_path_1e-16_ohm_m2": 17.4, "lowest_plasma_frequency_eV": 3.65, "highest_plasma_frequency_eV": 5.7, "resistivity_times_mean_free_path_along_best_axis_1e-16_ohm_m2": 13.8, "resistivity_times_mean_free_path_along_worst_axis_1e-16_ohm_m2": 36.0}, "structure": {"cell": {"a": 4.262, "c": 25.743}, "sites": [["Y", "3a", 0, 0, 0], ["Pt", "6c", 0, 0, 0.136], ["Pt", "6c", 0, 0, 0.4037], ["Ga", "6c", 0, 0, 0.2484], ["Al", "3b", 0, 0, 0.5]], "relaxed_in": "r²SCAN", "starting_structure": "a calculated one from the Alexandria database"}, "ground_state": {"method": "r²SCAN", "program": "dft", "energy_above_hull_meV_per_atom": 52, "magnetic_order": "none"}, "notes_on_the_results": {"notes": ["The plasma frequency is 5.70 eV in the ab plane and 3.65 along c, with a root mean square of 5.11. On their own k-mesh, these sums have 0.22 states per eV and atom at the Fermi level.", "The resistivity times λ is 13.8 × 10⁻¹⁶ Ω m² in the ab plane and 36.0 along c, with a harmonic mean of 17.4."]}, "run_times": {"this_property": ["r²SCAN single point with band energies (8 atoms, 392 k-points, bands at 66 k-points): 12 s on 4 vCPUs (AMD EPYC).", "r²SCAN single point with band energies, 2 runs (8 atoms, 392 k-points): 9 s (bands at 169 k-points) and 12 s (bands at 320 k-points) on 16 vCPUs (AMD EPYC).", "BoltzTraP2, band interpolation and Boltzmann transport, 2 runs (8 atoms, 5 bands): 15 s (66 irreducible k-points) and 17 s (169 irreducible k-points) on 4 vCPUs (AMD EPYC).", "Together these used 8.5 vCPU-minutes."]}}